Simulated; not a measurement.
{"series": "Ions by the loss of C2H4 from MCl2(C2H4), in the gas", "what_changes": "the central atom, M", "about": "These values are gathered from the members' own records, and the series may have further members that aren't given here. A pair of members is compared in the methods that have both. The methods disagree on it if two put it in opposite orders, each by more than any stated margin, and it's otherwise too close to tell if one is within that margin. Signs are counted likewise. A percentage is null where the mean size is within the margin. Agreement between methods doesn't show that they're right.", "quantities": [{"quantity": "the threshold at 0 K of dissociative ionisation, in eV", "methods_and_checks": ["A threshold is the least energy that an electron has to bring for the parts at rest, with no barrier or resonance calculated, and a negative one means that the step gives out energy. Single points in PySCF, in a triple-zeta basis with diffuse functions (quadruple zeta for CCSD(T)), on ωB97X-D3(BJ) structures, with a shared spin–orbit shift and, unless the value is vertical, zero-point energy. A member may never have been made. Each ion has the lowest form that any start reached. Other isomers weren't searched for, and may lie lower. The check that follows covers only the members that are marked as within it. On 16 measured thresholds of dissociative ionisation (of halomethanes, three hydrides and three carbonyls), ωB97M-V is off by a mean of 0.25 eV (2.1%), which passes the limit of 3% that was set beforehand, as do its trends."], "members": [{"member": "e⁻ + CoCl2(C2H4) → CoCl2⁺ + C2H4 + 2 e⁻", "ωB97M-V": 11.35, "PBE0-D3(BJ)": 10.99, "r²SCAN-D4": 10.62, "B2GP-PLYP-D3(BJ)": 11.16, "CCSD(T)": 11.19}, {"member": "e⁻ + NiCl2(C2H4) → NiCl2⁺ + C2H4 + 2 e⁻", "note": "The methods disagree on the spin of NiCl2⁺: in CCSD(T) the quartet, at the neutral's structure, is 0.12 eV below the relaxed doublet that is given, in electronic energy. The methods disagree on the spin of NiCl2⁺: the quartet is lower in PBE0-D3(BJ) and r²SCAN-D4, by up to 0.57 eV. The relaxed NiCl2⁺ is taken as the doublet in every method. In ωB97M-V, NiCl2⁺ is a mixture of spins (⟨S²⟩ is 1.50, against 0.75 for a pure doublet), and no energy is corrected for that.", "ωB97M-V": 11.98, "PBE0-D3(BJ)": 11.89, "r²SCAN-D4": 12.0, "B2GP-PLYP-D3(BJ)": 12.05, "CCSD(T)": 12.21}, {"member": "e⁻ + ZnCl2(C2H4) → ZnCl2⁺ + C2H4 + 2 e⁻", "ωB97M-V": 12.06, "PBE0-D3(BJ)": 11.79, "r²SCAN-D4": 11.61, "B2GP-PLYP-D3(BJ)": 12.03, "CCSD(T)": 12.1}, {"member": "e⁻ + SiCl2(C2H4) → SiCl2⁺ + C2H4 + 2 e⁻", "ωB97M-V": 10.51, "PBE0-D3(BJ)": 10.62, "r²SCAN-D4": 10.5, "B2GP-PLYP-D3(BJ)": 10.44, "CCSD(T)": 10.55}, {"member": "e⁻ + GeCl2(C2H4) → GeCl2⁺ + C2H4 + 2 e⁻", "note": "GeCl2(C2H4) has its C2H4 only loosely held, 2.8 Å from Ge at the nearest, with no true bond.", "ωB97M-V": 10.38, "PBE0-D3(BJ)": 10.35, "r²SCAN-D4": 10.29, "B2GP-PLYP-D3(BJ)": 10.37, "CCSD(T)": 10.38}, {"member": "e⁻ + SnCl2(C2H4) → SnCl2⁺ + C2H4 + 2 e⁻", "ωB97M-V": 10.28, "PBE0-D3(BJ)": 10.23, "r²SCAN-D4": 10.18, "B2GP-PLYP-D3(BJ)": 10.34, "CCSD(T)": 10.31}], "agreement": {"margin": 0.05, "all methods": {"on_each_member's_sign": {"agree": 6, "disagree": 0}, "on_each_pair's_order": {"agree": 13, "disagree": 1, "too_close_to_tell": 1}}, "PBE0-D3(BJ) against ωB97M-V": {"on_each_member's_sign": {"agree": 6, "disagree": 0}, "on_each_pair's_order": {"agree": 14, "disagree": 1}, "mean_difference": -0.115, "mean_absolute_difference_as_percent_of_the_mean_size": 1.4, "mean_absolute_difference_in_changes_between_members_as_percent_of_their_mean_size": 21.4}, "r²SCAN-D4 against ωB97M-V": {"on_each_member's_sign": {"agree": 6, "disagree": 0}, "on_each_pair's_order": {"agree": 14, "disagree": 1}, "mean_difference": -0.227, "mean_absolute_difference_as_percent_of_the_mean_size": 2.1, "mean_absolute_difference_in_changes_between_members_as_percent_of_their_mean_size": 34.9}, "B2GP-PLYP-D3(BJ) against ωB97M-V": {"on_each_member's_sign": {"agree": 6, "disagree": 0}, "on_each_pair's_order": {"agree": 13, "disagree": 0, "too_close_to_tell": 2}, "mean_difference": -0.0283, "mean_absolute_difference_as_percent_of_the_mean_size": 0.6, "mean_absolute_difference_in_changes_between_members_as_percent_of_their_mean_size": 11.8}, "CCSD(T) against ωB97M-V": {"on_each_member's_sign": {"agree": 6, "disagree": 0}, "on_each_pair's_order": {"agree": 14, "disagree": 1}, "mean_difference": 0.03, "mean_absolute_difference_as_percent_of_the_mean_size": 0.8, "mean_absolute_difference_in_changes_between_members_as_percent_of_their_mean_size": 14.3}}}, {"quantity": "the threshold at 0 K of dissociative attachment, with the electron on what remains, in eV", "methods_and_checks": ["A threshold is the least energy that an electron has to bring for the parts at rest, with no barrier or resonance calculated, and a negative one means that the step gives out energy. Single points in PySCF, in a triple-zeta basis with diffuse functions (quadruple zeta for CCSD(T)), on ωB97X-D3(BJ) structures, with a shared spin–orbit shift and, unless the value is vertical, zero-point energy. A member may never have been made. Each ion has the lowest form that any start reached. Other isomers weren't searched for, and may lie lower. Thresholds of attachment aren't checked against measurements."], "members": [{"member": "e⁻ + CoCl2(C2H4) → CoCl2⁻ + C2H4", "note": "In the reference determinant of B2GP-PLYP-D3(BJ), CoCl2⁻ is a mixture of spins (⟨S²⟩ is 2.17, against 2.00 for a pure triplet), which makes B2GP-PLYP-D3(BJ) less sure.", "ωB97M-V": -2.0, "PBE0-D3(BJ)": -1.82, "r²SCAN-D4": -1.86, "B2GP-PLYP-D3(BJ)": -2.16, "CCSD(T)": -1.9}, {"member": "e⁻ + NiCl2(C2H4) → NiCl2⁻ + C2H4", "ωB97M-V": -2.37, "PBE0-D3(BJ)": -2.2, "r²SCAN-D4": -1.98, "B2GP-PLYP-D3(BJ)": -2.82, "CCSD(T)": -2.4}, {"member": "e⁻ + ZnCl2(C2H4) → ZnCl2⁻ + C2H4", "ωB97M-V": -0.77, "PBE0-D3(BJ)": -0.79, "r²SCAN-D4": -0.84, "B2GP-PLYP-D3(BJ)": -0.75, "CCSD(T)": -0.67}, {"member": "e⁻ + SiCl2(C2H4) → SiCl2⁻ + C2H4", "ωB97M-V": -0.19, "PBE0-D3(BJ)": -0.14, "r²SCAN-D4": -0.17, "B2GP-PLYP-D3(BJ)": -0.23, "CCSD(T)": -0.23}, {"member": "e⁻ + GeCl2(C2H4) → GeCl2⁻ + C2H4", "note": "GeCl2(C2H4) has its C2H4 only loosely held, 2.8 Å from Ge at the nearest, with no true bond.", "ωB97M-V": -1.17, "PBE0-D3(BJ)": -1.16, "r²SCAN-D4": -1.23, "B2GP-PLYP-D3(BJ)": -1.13, "CCSD(T)": -1.22}, {"member": "e⁻ + SnCl2(C2H4) → SnCl2⁻ + C2H4", "ωB97M-V": -1.26, "PBE0-D3(BJ)": -1.23, "r²SCAN-D4": -1.29, "B2GP-PLYP-D3(BJ)": -1.19, "CCSD(T)": -1.28}], "agreement": {"margin": 0.05, "all methods": {"on_each_member's_sign": {"agree": 6, "disagree": 0}, "on_each_pair's_order": {"agree": 15, "disagree": 0}}, "PBE0-D3(BJ) against ωB97M-V": {"on_each_member's_sign": {"agree": 6, "disagree": 0}, "on_each_pair's_order": {"agree": 15, "disagree": 0}, "mean_difference": 0.07, "mean_absolute_difference_as_percent_of_the_mean_size": 5.9, "mean_absolute_difference_in_changes_between_members_as_percent_of_their_mean_size": 10.2}, "r²SCAN-D4 against ωB97M-V": {"on_each_member's_sign": {"agree": 6, "disagree": 0}, "on_each_pair's_order": {"agree": 15, "disagree": 0}, "mean_difference": 0.065, "mean_absolute_difference_as_percent_of_the_mean_size": 9.1, "mean_absolute_difference_in_changes_between_members_as_percent_of_their_mean_size": 20.1}, "B2GP-PLYP-D3(BJ) against ωB97M-V": {"on_each_member's_sign": {"agree": 6, "disagree": 0}, "on_each_pair's_order": {"agree": 15, "disagree": 0}, "mean_difference": -0.0867, "mean_absolute_difference_as_percent_of_the_mean_size": 10.1, "mean_absolute_difference_in_changes_between_members_as_percent_of_their_mean_size": 22.2}, "CCSD(T) against ωB97M-V": {"on_each_member's_sign": {"agree": 6, "disagree": 0}, "on_each_pair's_order": {"agree": 15, "disagree": 0}, "mean_difference": 0.01, "mean_absolute_difference_as_percent_of_the_mean_size": 4.4, "mean_absolute_difference_in_changes_between_members_as_percent_of_their_mean_size": 8.0}}}]}